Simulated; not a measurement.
{"formula": "Hg2ZnO3", "space_group": "Cmc2_1", "property": "lattice thermal conductivity", "of": {"temperature_K": 300}, "method": {"name": "harmonic phonons by finite displacements in r²SCAN", "program": "Our DFT code for the forces and phonopy 4.13 for the interpolation, with our own scripts for the force constants and sums", "known_error": "In our tests of r²SCAN, 11 of 136 crystals with a measured structure had an imaginary mode, and in 7 crystals whose lowest mode was at 20i to 73i cm⁻¹, VASP's lay within 9 cm⁻¹ of it."}, "notes": ["The electrons are smeared by 0.15 eV, which weakens any anomaly that comes from the Fermi surface.", "In a metal an imaginary mode can depend on the functional: in our test on a compound without moments, one of about 70i cm⁻¹ in r²SCAN was a real 75 in PBEsol.", "The k-points can move a metal's low modes far: in our tests a denser mesh raised one by half in one metal, and made a large imaginary one real in another.", "Wavevectors q are in the reciprocal axes of the conventional cell.", "The values leave out spin–orbit coupling."], "caution": "The crystal's structure or ground state is in some doubt; see the notes after the results.", "structure": {"cell": {"a": 10.633, "b": 6.261, "c": 5.542}, "sites": [["Hg", "8b", 0.161, 0.1674, 0], ["Zn", "4a", 0, 0.3431, 0.484], ["O", "4a", 0, 0.3736, 0.1298], ["O", "8b", 0.1503, 0.1827, 0.5757]], "relaxed_in": "r²SCAN", "starting_structure": "a calculated one from the Alexandria database"}, "values": {"conductivity_W_per_m_K": null}, "ground_state": {"method": "r²SCAN", "program": "our DFT code", "energy_above_hull_meV_per_atom": 115, "magnetic_order": "none"}, "notes_on_the_results": {"notes": ["No conductivity was calculated, since the Boltzmann equation needs every phonon to be real.", "There are imaginary modes at 1 of the 6 wavevectors that were calculated. The lowest calculated mode is 12i cm⁻¹ at the zone-boundary point q = (1, 0, 0). It has 93% of its kinetic energy on Hg. Hg moves furthest. So the crystal, as calculated, would probably distort at 0 K, unless zero-point motion prevents it. Heat can make such a structure stable, which harmonic phonons can't show.", "The remaining notes are on the crystal's structure and ground state.", "The ground state's bands, in r²SCAN, touch or overlap only slightly, and that functional can close a real gap."]}, "run_times": {"this_property": ["Our DFT code, r²SCAN single point (12 atoms, 384 k-points): 51 s on 4 vCPUs (AMD EPYC).", "Our DFT code, r²SCAN single point, 129 runs: from 14 s (12 atoms, 384 k-points) to 1.9 min (24 atoms, 360 k-points) on 16 vCPUs, summing to 2.2 h.", "phonopy, phonon spectrum and thermal properties from given force constants (12 atoms): 2 s on 4 vCPUs (AMD EPYC).", "phonopy, phonon density of states from given force constants (12 atoms): 2 s on 4 vCPUs (AMD EPYC).", "Together these used 35 vCPU-hours."]}}